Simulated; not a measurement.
{"formula": "Lu6FeSb2", "space_group": "P-62m", "property": "magnetic ground state among collinear orders", "method": {"name": "r²SCAN", "program": "dft", "known_error": "On metals of V to Ni other than oxides and halides in our tests, it told rightly whether a magnet has a net moment or is an antiferromagnet in 82 of 96, made strong magnets' net moments 14% too large on average, and gave moments to 13 of 22 that have no magnetic order. Its competing phases and elements may have used one too. Put on one zero, their energies agreed within 0.13 meV per atom in nine of ten, but about one magnetic run in fifty ended in another state."}, "notes": ["The moments are spins alone, and a site's is that within a sphere whose radius is about 0.4 of its atom's shortest bond.", "A label such as Lu1 counts that element's sites, in the structure's order.", "The values with spin–orbit coupling rest on a further run, with no atom moved and the spins started along c. All the others leave it out.", "The polarisation is averaged over about 0.1 eV.", "Moments that are too large can reverse the polarisation's sign, as they do in iron.", "In our tests r²SCAN made most magnetic metals' net moments too large, a few by over half. A weak moment can be several times too large, and even a large one may not be real."], "caution": "Some of these results are doubtful; see the notes after them.", "structure": {"cell": {"a": 7.979, "c": 4.09}, "sites": [["Lu", "3f", 0.3934, 0, 0], ["Lu", "3g", 0.7625, 0, 0.5], ["Fe", "1a", 0, 0, 0], ["Sb", "2d", "1/3", "2/3", 0.5]], "relaxed_in": "r²SCAN", "starting_structure": "a measured one from the Crystallography Open Database"}, "values": {"magnetic_order": "ferromagnetic", "kind_of_order_is_decided_in_this_method": true, "net_moment_μB_per_formula_unit": 0.89, "magnetisation_T": 0.046, "site_moments_μB": {"Lu1": -0.05, "Lu2": -0.14, "Fe": 2.41}, "spin_polarisation_at_fermi_level_percent": 58, "with_spin_orbit": {"sizes_of_spin_moments_μB": {"Fe": 2.41}, "net_spin_moment_μB_per_formula_unit": 0.91}, "without_it_on_the_same_k_points": {"sizes_of_spin_moments_μB": {"Fe": 2.41}, "net_spin_moment_μB_per_formula_unit": 0.87}, "list_of_orders": [{"order": "parallel spins", "energy_meV_per_magnetic_atom": 0}, {"order": "spins opposed in none of the Fe–Fe pairs at 4.09 Å and 1/3 at 7.98 Å", "energy_meV_per_magnetic_atom": 10.0}, {"order": "spins opposed in none of the Fe–Fe pairs at 4.09 Å and 2/3 at 7.98 Å", "energy_meV_per_magnetic_atom": 29}, {"order": "spins opposed in all of the Fe–Fe pairs at 4.09 Å and 2/3 at 7.98 Å", "energy_meV_per_magnetic_atom": 65}]}, "ground_state": {"method": "r²SCAN", "program": "dft", "energy_above_hull_meV_per_atom": 0}, "notes_on_the_results": {"notes": ["By their coarse meshes of k-points, the list's energies can be several meV off.", "This is the lowest state found from six collinear starts. The list's distances and energies, per Fe, are from rougher runs with fewer k-points, on the structure relaxed from parallel spins. With the two compared states relaxed and with the full k-points, the best other state of short period lies 26 meV per Fe higher. An order that turns over less often, as with two layers up and two down, lies closer to parallel spins, at +9.7 meV per Fe with the full k-points, but isn't counted as the best other state. The list leaves out further states, from +84 up."]}}